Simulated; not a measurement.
{"formula": "RbAg2SbS4", "space_group": "P3_221", "property": "band gap under pressure", "method": {"name": "r²SCAN+rVV10, from cells of slightly less and more volume with the shape and atoms relaxed, at 0 K", "program": "dft", "known_error": "In our tests of r²SCAN on nine mostly stiff crystals without moments, the gap's dE/d ln V was on average 1.0 eV from the measured one and its dE/dP 7 meV per GPa, though a soft crystal's error per GPa can be many times that."}, "notes": ["The slopes leave out spin–orbit coupling, which can change them.", "The remaining notes are on the crystal's structure and ground state.", "r²SCAN+rVV10 puts Cu's and Ag's filled d levels too high, so such a compound's gap is typically 0.6 to 1.1 eV too narrow, and can close."], "caution": "Some of these results are doubtful; see the notes after them.", "values": {"gap_slope_with_pressure_meV_per_GPa": 14.9, "gap_slope_with_log_volume_eV": -0.56, "least_direct_gap_slope_with_log_volume_eV": -1.16, "hydrostatic_bulk_modulus_GPa": 37.4}, "structure": {"cell": {"a": 6.617, "c": 16.616}, "sites": [["Rb", "3a", 0.4462, 0, "2/3"], ["Ag", "6c", 0.0952, 0.3912, 0.5719], ["Sb", "3b", 0.2795, 0, "1/6"], ["S", "6c", 0.0189, 0.4969, 0.948], ["S", "6c", 0.0948, 0.7605, 0.5071]], "relaxed_in": "r²SCAN+rVV10", "starting_structure": "a measured one from the Crystallography Open Database"}, "ground_state": {"method": "r²SCAN+rVV10", "program": "dft", "energy_above_hull_meV_per_atom": 6, "band_gap_eV": 1.03, "band_gap_with_spin_orbit_eV": 1.02, "magnetic_order": "none"}, "notes_on_the_results": {"notes": ["With 2% less and more volume (steps of 0.02 in ln V), and the shape and atoms relaxed, the pressure changes by +0.78 and −0.72 GPa, which is a bulk modulus of 37.4 GPa. Each 1% of volume changes a by 0.31% and c by 0.38%.", "The r²SCAN+rVV10 gap changes by +13 meV when squeezed and by −10 meV when stretched, so dE/d ln V is −0.56 eV and dE/dP is 14.9 meV per GPa.", "The least direct gap changes by +25 meV when squeezed and by −21 meV when stretched, so its dE/d ln V is −1.16 eV and its dE/dP is 31.1 meV per GPa.", "A slope of under 1 eV in the volume is within the method's error, so even its sign is unsure."]}, "run_times": {"this_property": ["r²SCAN+rVV10 relaxation in a fixed cell, 5 runs (24 atoms, 72 k-points): from 23 s (1 step) to 49 s (6 steps) on 16 vCPUs (AMD EPYC), summing to 2.9 min.", "r²SCAN+rVV10 single point with band energies, 3 runs (24 atoms, 36 k-points, bands at 14 k-points): 10 to 15 s each on 16 vCPUs (AMD EPYC), summing to 40 s.", "Together these used 56 vCPU-minutes."]}}